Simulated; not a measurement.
{"fragment": "CH3CCHC(CH2)O", "formula": "C5H6O", "face": "NiSi(111)", "about": "Part of a network of reactions for the thermal atomic layer deposition of NiSi on itself. The slab was cut from the crystal at rev-vdW-DF2's lattice (a = 5.156, b = 3.364, c = 5.600 Å), and is 8.2 Å thick, with its lowest 57% of atoms held and Ni and Si outermost. In rev-vdW-DF2 it had the lowest surface energy, by only 1 to 3%, of 39 endings of 9 low-index faces that aren't polar, each in its smallest cell, at chemical potentials midway between those of the film's equilibria with its two neighbouring solids. In rev-vdW-DF2's tests of this slab with Cl, CO and an adatom, a finer k-mesh than the energies' moved an energy of adsorption by up to 0.01 eV (0.8%), a wider cell (where the site was the same) by 0.009 eV (0.7%), and more held layers by 0.03 eV (2.3%), where the percentages are of those energies' mean size.", "method": "Plane-wave PAW DFT. rev-vdW-DF2 made the structures and vibrations, from starts that learned potentials proposed, and r²SCAN+rVV10, optB88-vdW and RPBE are single points on those structures. optB88-vdW is close kin to rev-vdW-DF2, so their agreement shows little, and RPBE has no dispersion, so it binds large fragments too weakly. A star marks what is adsorbed. Each fragment is alone in its cell on a clean face, where a film that grows is crowded and rough. Energies are electronic, with no zero-point energy unless they say so. The slab is Ni42Si48, with its lowest 51 atoms held, in a cell of 1.16 nm² by 25 Å, with a dipole correction. Its k-mesh is 2×2 shifted for structures and 3×3 shifted for energies, which are extrapolated from a Gaussian smearing of 0.2 eV. Each energy had a search for lower electronic states. rev-vdW-DF2's also tested for a magnet, and the other methods have spin only where it found one. Free molecules and solids were relaxed in rev-vdW-DF2 too, in cells and meshes of their own, and each method has one cutoff for them and the slab. Atoms count as bonded within 1.22 times the sum of their covalent radii plus 0.1 Å, and hollows of different stacking aren't told apart. Wavenumbers are with the slab held still, so by the reduced mass the stretch of a bond to one of its atoms is too low, by up to about half where that atom is much the lighter.", "search": "The learned potential PET-MAD relaxed 112 starts, which were made by docking it at random sites. It then tried 96 changes to the lowest. Another learned potential relaxed 144 more starts. DFT relaxed 5 of the proposed structures.", "known_errors": ["Against 9 binding energies of H, O and small molecules on Ru, Rh and Ir, derived from measurements, the mean absolute error was 0.33 eV (29% of the mean size) in rev-vdW-DF2, 0.49 (43%) in r²SCAN+rVV10, 0.33 (29%) in optB88-vdW and 0.29 (25%) in RPBE. In rev-vdW-DF2, all of them were too strong. RPBE's error is mostly that of NH₃ and two alkanes, which it binds too weakly or not at all. In rev-vdW-DF2, 7 differences between them of over 0.2 eV (0.61 on average) were 25% off, and 100% had the right sign. So rev-vdW-DF2 missed our pass mark (0.2 eV and 25%, with differences under 50% off and 85% right in sign). Trends between faces are barely tested. No measured case had a halogen, a precursor or a large ligand, or was on Mo or a compound.", "A random 75 early fragments were searched again, about three times as hard and from another seed. In rev-vdW-DF2 that found a state over 0.1 eV lower (3% of a mean formation energy) in 6 of them, by at most 0.8 eV. The larger ones among them had had about 50 to 65 starts on PET-MAD, where later ones have 112."], "first_starts_that_became_something_else_on_PET-MAD": {"cyclo[C(CH3)CH2C(O)CH]*": 3, "CH3CCC(CH2)O* + H*": 1, "CH3C(CH)C(CH2)O*": 1}, "formation_energy_eV": {"reaction": "5 CH4(g) + H2O(g) → CH3CCHC(CH2)O* + 8 H2(g)", "rev-vdW-DF2": 4.04, "r²SCAN+rVV10": 4.46, "optB88-vdW": 3.96, "RPBE": 6.09, "range": "2.13 eV, 46% of their mean size (0.50 eV without RPBE)", "signs": "agree"}, "in_rev-vdW-DF2": {"bonded": "C to 1 Si (×2); O to 1 Si; C to 1 Ni and 1 Si", "bonds_to_the_slab_Å": {"C1–Si(s)": [2.04], "O5–Si(s)": [1.72], "C6–Si(s)": [2.24], "C8–Si(s)": [1.9], "C8–Ni(s)": [2.03]}, "own_bonds_Å": {"C1–C4": 1.46, "C4–O5": 1.34, "C4–C6": 1.41, "C6–C8": 1.5, "C8–C9": 1.53}, "bader_charge_e": -2.1, "bader_charges_e": {"C1": -0.49, "C4": 0.59, "O5": -1.34, "C6": -0.23, "C8": -0.79, "C9": 0.03}, "work_function_eV": {"clean": 4.92, "with_it": 4.44}, "d_band_centre_of_the_bonded_atoms_when_clean_eV": -2.02, "largest_move_of_a_slab_atom_Å": 0.22, "poses_and_their_eV_above_it_on_the_structures_mesh": [["C to 1 Si (×2); O to 1 Si; C to 1 Ni and 1 Si", 0.0], ["C to 1 Ni (×2); O to 1 Si; C to 1 Si", 0.19], ["C to 1 Si (×2); O to 1 Si; C to 2 Si", 0.22], ["C to 1 Si; O to 1 Si; C to 1 Ni; C to 1 Ni and 1 Si", 0.33]], "structure_Å": "C1 0.00 0.00 1.82; H2 -0.59 0.84 2.20; H3 0.94 -0.12 2.36; C4 -0.76 -1.24 1.71; O5 -0.06 -2.37 1.53; C6 -2.15 -1.27 1.50; H7 -2.69 -0.46 2.02; C8 -2.96 -2.49 1.23; C9 -3.62 -3.02 2.50; H10 -4.23 -2.24 2.99; H11 -4.28 -3.88 2.30; H12 -2.84 -3.34 3.22; Si(s) 0.60 0.39 -0.09; Si(s) 0.48 -2.80 -0.05; Si(s) -2.32 -0.30 -0.51; Si(s) -2.71 -3.79 -0.13; Ni(s) -4.29 -1.91 -0.19"}, "run_times": ["a search for a fragment's poses with the learned potential PET-MAD (102 atoms): 1,094 s on 16 vCPUs (AMD EPYC).", "relaxations with a learned potential, and not DFT (102 atoms): 27 s on one shared H100.", "rev-vdW-DF2 relaxation of a slab, 6 runs (90 to 102 atoms): 40 to 149 s each on 16 vCPUs (AMD EPYC).", "rev-vdW-DF2 single point on a slab, with a search for lower electronic states, 3 runs (90 to 102 atoms): 27 to 335 s each on 16 vCPUs (AMD EPYC).", "r²SCAN+rVV10 single point on a slab, with a search for lower electronic states, 2 runs (90 to 102 atoms): 126 to 266 s each on 16 vCPUs (AMD EPYC).", "optB88-vdW single point on a slab, with a search for lower electronic states, 2 runs (90 to 102 atoms): 44 to 63 s each on 16 vCPUs (AMD EPYC).", "RPBE single point on a slab, with a search for lower electronic states, 2 runs (90 to 102 atoms): 29 to 68 s each on 16 vCPUs (AMD EPYC).", "rev-vdW-DF2 force constants of an adsorbate by finite differences in the DFT code, 2 runs (102 atoms): 561 to 795 s each on 16 vCPUs (AMD EPYC, Intel Xeon)."]}